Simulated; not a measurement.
{"formula": "TiO2", "space_group": "P4_2/mnm", "property": "a dopant's or impurity's charge states, levels and formation energy", "of": {"defect": "interstitial Na"}, "series": ["Guests between the atoms in TiO2 (P4_2/mnm)", "Na between the atoms in different crystals"], "results": {"r²SCAN": {"method": {"name": "r²SCAN supercell at one k-point, searched from several starting structures in PBEsol, corrected for its size, and set against HSE06's band edges, with the energies of the states that are stable or nearly so from a larger supercell of 192 atoms", "program": "VASP 6.6.1 for the supercells and the alignment of the band edges, and our DFT code for the host's permittivities, gap in HSE06 and competing phases, with our own scripts for the search, the relaxations and the size correction", "known_error": "As it's run here, against 10 measured levels of interstitials (all in Si or Ge), this method was 0.08 eV off on average, or 7% of the gap (18% at worst), where guessing mid-gap is 27% off. Any that it didn't find in the gap (2) count as at its edge. That passed our mark. The tests of the method as it's run here weren't blind: the calculation, and our rules for which values count, were refined after results on those cases had been seen, though nothing was fitted to them. Formation energies were checked only for 8 interstitial 3d metals in Si, and were 0.43 eV (16%) from measured ones on average, and mostly too low.", "formation_energies": "They are VASP's, all lowered by 0.11 eV, which is our DFT code's difference from it on single points at a charge of +1, each with its own elements. That is because VASP's PAW files here are lighter."}, "values": {"host_band_gap_in_HSE06_eV": 3.38, "stable_charges": [1, 0], "further_charges_may_be_stable": true, "transition_levels": [{"charges": "+1/0", "rests_on": "the carrier's orbital in the distorted cell without it, which avoids self-interaction", "above_valence_band_eV": 3.25, "below_conduction_band_eV": 0.13, "kind": "electron localised at the defect"}], "formation_energy_with_fermi_level_at_valence_band_top_eV": {"+1": -0.51, "0": 2.75}, "formation_energy_with_fermi_level_in_mid_gap_eV": 1.18, "growth_for_these_energies": {"favours_the_defect": "most", "chemical_potentials_from_elements_at_0_K_eV": {"Na": -1.44}, "in_equilibrium_with": ["solid NaTi₄O₈ (structure by analogy)"]}, "unpaired_electrons": {"+1": 0, "0": 1}}, "bader_charges": {"method": "Bader's partition of r²SCAN's density in our DFT code, on VASP's structures and spins, in units of e. They are usually much smaller than formal charges.", "by_the_cell's_charge": {"+1": {"guest": 0.83, "nearest_neighbours": [{"element": "O", "count": 6, "mean_charge": -1.22, "in_the_perfect_crystal": -1.19}]}}}, "second_code": {"method": "Our DFT code repeated the stable states in r²SCAN as single points on VASP's structures and spins, with its own PAW files and its own energies of the elements. It then searched each for a lower electronic state, with the spin free and the atoms held. The structures, the band edges, any change in a larger supercell and any hydrogen-like estimate are taken from the first calculation, so those aren't checked. For a localised carrier only the closed shell at its structure was repeated, since its energy is taken from that.", "levels_above_valence_band": {"(+1/0)": {"VASP_eV": 3.25, "dft_eV": 3.27, "difference_as_percent_of_the_gap": 0.6}}, "formation_energy_from_the_elements_in_mid_gap": {"VASP_eV": -0.15, "dft_eV": -0.26, "difference_as_percent": -74.3}, "search_by_charge": {"+1": "It found no state more than 0.05 eV lower."}}}, "HSE06": {"method": {"name": "HSE06 supercell at one k-point, with the atoms relaxed from where r²SCAN left them after a search in PBEsol, and corrected for its size, with r²SCAN's changes of energy in a larger supercell of 192 atoms", "program": "Our DFT code, after the semilocal runs in VASP 6.6.1, with our own scripts for the search, the relaxations and the size correction", "known_error": "As it's run here, against 9 measured levels of interstitials (all in Si or Ge), this method was 0.13 eV off on average, or 12% of the gap (28% at worst), where guessing mid-gap is 26% off. Any that it didn't find in the gap (2) count as at its edge. That missed our pass mark, since it lacked over a fifth of the levels. It gave no value for 1 more. The tests of the method as it's run here weren't blind: the calculation, and our rules for which values count, were refined after results on those cases had been seen, though nothing was fitted to them."}, "values": {"host_band_gap_eV": 3.42, "stable_charges": [1, 0], "further_charges_may_be_stable": true, "transition_levels": [{"charges": "+1/0", "above_valence_band_eV": 3.24, "below_conduction_band_eV": 0.18}], "capture_of_a_carrier": {"charge_before": 0, "captures": "hole", "zero_phonon_line_eV": 3.24, "relaxation_energy_eV": 0.84, "mean_phonon_energy_meV": 82, "huang_rhys_factor": 10.2, "classical_barrier_to_nonradiative_capture_eV": 1.72, "emission_peak_if_radiative_eV": 2.4, "emission_width_at_300_K_eV": 0.64}}}, "DD-RSH-CAM": {"method": {"name": "DD-RSH-CAM supercell at one k-point, with the atoms relaxed from where r²SCAN left them after a search in PBEsol, and corrected for its size, with r²SCAN's changes of energy in a larger supercell of 192 atoms", "program": "Our DFT code, after the semilocal runs in VASP 6.6.1, with our own scripts for the search, the relaxations and the size correction", "known_error": "As it's run here, against 9 measured levels of interstitials (all in Si or Ge), this method was 0.23 eV off on average, or 20% of the gap (54% at worst), and mostly too high, where guessing mid-gap is 26% off. Any that it didn't find in the gap (2) count as at its edge. That missed our pass mark, since it lacked over a fifth of the levels. It gave no value for 1 more. The tests of the method as it's run here weren't blind: the calculation, and our rules for which values count, were refined after results on those cases had been seen, though nothing was fitted to them."}, "values": {"host_band_gap_eV": 4.12, "stable_charges": [1, 0], "further_charges_may_be_stable": true, "transition_levels": [{"charges": "+1/0", "above_valence_band_eV": 3.46, "below_conduction_band_eV": 0.66}], "capture_of_a_carrier": {"charge_before": 0, "captures": "hole", "zero_phonon_line_eV": 3.46, "relaxation_energy_eV": 1.03, "mean_phonon_energy_meV": 82, "huang_rhys_factor": 12.6, "classical_barrier_to_nonradiative_capture_eV": 1.44, "emission_peak_if_radiative_eV": 2.43, "emission_width_at_300_K_eV": 0.71}}}}, "agreement": "The functionals r²SCAN, HSE06 and DD-RSH-CAM agree that this defect can turn positive (a donor level), and that it is stable at a charge of +1 and 0. A level counts here however deep it is, and needn't dope the crystal. Further charges may be stable in each. The one level that can be compared is (+1/0): r²SCAN, HSE06 and DD-RSH-CAM put it 96%, 95% and 84% of the way up their gaps, and differ by 12% of the gap. These results aren't independent: the hybrids start from r²SCAN's structures and spins, or from each other's, and try no other charge, and r²SCAN takes HSE06's band edges.", "formation_energy_from_the_elements_in_mid_gap": {"about": "The guest comes from its element at 0 K, and any atom that it replaces returns to its own, so no compound limits their chemical potentials. The Fermi level is in the middle of HSE06's gap, and each method has its own lowest charge there. The elements have r²SCAN's structures and magnetic orders in each method, but for weak moments and moves worth under 0.05 eV, and any change that r²SCAN found in a larger supercell is added in each. Unless it's noted otherwise, the r²SCAN and rev-vdW-DF2 values are VASP's, shifted by our DFT code's difference from it on single points in r²SCAN. The HSE06 value comes from the same code and supercells as its levels, with no dispersion forces. The rev-vdW-DF2 value comes from single points in VASP on r²SCAN's structures and spins, at each charge within 0.5 eV of the lowest in r²SCAN. HSE06's and rev-vdW-DF2's formation energies haven't been checked against measurements.", "r²SCAN": {"program": "VASP, shifted towards our DFT code", "charge": 1, "energy_eV": -0.26}, "HSE06": {"program": "our DFT code", "charge": 1, "energy_eV": -0.26, "by_charge_with_fermi_level_at_valence_band_top_eV": {"+1": -1.97, "0": 1.26}}, "rev-vdW-DF2": {"program": "VASP, shifted towards our DFT code", "charge": 1, "energy_eV": -0.05}, "agreement": {"on_the_sign": "too near zero to tell", "spread_eV": 0.21, "spread_as_percent_of_the_mean_size": 111}}, "explaining_quantities": {"about": "These are for the first supercell, and the charges that came out stable, except those whose energy is only an estimate. Each functional relaxes from the last one's structure, and stops once it's predicted to gain under 8 meV more (16 in r²SCAN, after its first step), so distances may be a few hundredths of an Å off its own minimum, or still the last one's. One k-point can split bonds that should be equal, by as much as 6% for a soft centre in a narrow gap, and so a splitting of that size doesn't show a real distortion. A guest's move off its site may be false too. Orbitals are Kohn–Sham ones at the supercell's one k-point, which misses the band edges, and count from that functional's own valence-band top with no correction for the cell's charge, so they aren't transition levels. The nearest atoms needn't all be bonded.", "host_band_edges_on_r²SCAN's_structure_with_the_mean_potentials_aligned": {"r²SCAN": {"valence_band_top_eV": 0.0, "conduction_band_bottom_eV": 2.19}, "HSE06": {"valence_band_top_eV": -0.63, "conduction_band_bottom_eV": 2.75}}, "r²SCAN": {"moments_and_shares": "within VASP's atomic spheres", "by_charge": {"+1": {"nearest_atoms_Å": {"O": [1.98, 1.98, 2.15, 2.16, 2.19, 2.19]}, "largest_move_of_a_host_atom_Å": 0.33, "the_cell's_moment_μB": 0, "highest_filled_orbital": {"eV": -0.19, "percent_on_the_guest": 0}, "lowest_empty_orbital": {"eV": 2.43, "percent_on_the_guest": 0}}, "0": {"nearest_atoms_Å": {"O": [1.98, 1.98, 2.14, 2.15, 2.19, 2.19]}, "largest_move_of_a_host_atom_Å": 0.32, "percent_of_the_trapped_carrier_on_the_guest": 0}}}, "HSE06": {"moments_and_shares": "Hirshfeld's and Voronoi's, in our DFT code", "by_charge": {"+1": {"nearest_atoms_Å": {"O": [1.98, 1.98, 2.16, 2.18, 2.2, 2.2]}, "largest_move_of_a_host_atom_Å": 0.33, "the_cell's_moment_μB": 0, "highest_filled_orbital": {"eV": -0.21, "percent_on_the_guest": 0}, "lowest_empty_orbital": {"eV": 3.68, "percent_on_the_guest": 0}}, "0": {"nearest_atoms_Å": {"O": [1.98, 1.98, 2.15, 2.16, 2.21, 2.21]}, "largest_move_of_a_host_atom_Å": 0.33, "the_cell's_moment_μB": 1, "moment_on_the_guest_μB": 0.0, "highest_filled_orbital": {"eV": 2.23, "percent_on_the_guest": 0}, "lowest_empty_orbital": {"eV": 3.61, "percent_on_the_guest": 0}}}}, "DD-RSH-CAM": {"moments_and_shares": "Hirshfeld's and Voronoi's, in our DFT code", "by_charge": {"+1": {"nearest_atoms_Å": {"O": [1.96, 1.96, 2.17, 2.18, 2.2, 2.2]}, "largest_move_of_a_host_atom_Å": 0.33, "the_cell's_moment_μB": 0, "highest_filled_orbital": {"eV": -0.22, "percent_on_the_guest": 0}, "lowest_empty_orbital": {"eV": 4.36, "percent_on_the_guest": 0}}, "0": {"nearest_atoms_Å": {"O": [1.96, 1.96, 2.15, 2.16, 2.21, 2.21]}, "largest_move_of_a_host_atom_Å": 0.32, "the_cell's_moment_μB": 1, "moment_on_the_guest_μB": 0.0, "highest_filled_orbital": {"eV": 1.76, "percent_on_the_guest": 0}, "lowest_empty_orbital": {"eV": 4.28, "percent_on_the_guest": 0}}}}}, "structure": {"host": {"relaxed_in": "r²SCAN", "relaxed_by": "our DFT code", "cell": {"a": 4.596, "c": 2.953}, "sites": [["Ti", "2a", 0, 0, 0], ["O", "4f", 0.3046, 0.3046, 0]], "starting_structure": "a measured one from the Crystallography Open Database"}, "defect_in_r²SCAN": {"supercell_vectors_Å": [[9.193, 0.0, -2.953], [0.0, 4.596, -8.859], [4.596, 9.193, 0.0]], "the_16_nearest_atoms_from_the_guest_by_charge_Å": {"+1": [["O", -1.67, 1.07, -0.04], ["O", 1.65, -1.1, -0.05], ["O", 0.89, 1.39, 1.38], ["O", -0.86, -1.42, 1.38], ["O", 0.85, 1.4, -1.45], ["O", -0.87, -1.38, -1.46], ["Ti", 0.07, -2.58, 0.0], ["Ti", -0.03, 2.58, -0.08], ["Ti", -2.42, 0.05, -1.49], ["Ti", -2.46, 0.06, 1.44], ["Ti", 2.46, -0.02, 1.44], ["Ti", 2.44, -0.11, -1.5], ["O", 3.19, 0.92, -0.04], ["O", -1.4, 0.88, 2.88], ["O", -3.19, -0.94, -0.04], ["O", 1.41, -0.89, 2.89]], "0": [["O", 1.66, -1.07, 0.07], ["O", -1.65, 1.08, 0.1], ["O", -0.88, -1.41, -1.35], ["O", 0.88, 1.42, -1.34], ["O", 0.86, 1.36, 1.48], ["O", -0.84, -1.38, 1.48], ["Ti", -0.02, 2.59, 0.05], ["Ti", 0.03, -2.59, 0.11], ["Ti", 2.47, -0.06, -1.4], ["Ti", -2.44, 0.03, -1.46], ["Ti", -2.42, 0.08, 1.5], ["Ti", 2.42, -0.05, 1.54], ["O", -1.38, 0.9, -2.8], ["O", 1.41, -0.88, -2.84], ["O", -3.19, -0.94, 0.08], ["O", 3.2, 0.93, 0.09]]}}}, "notes": {"on all the methods": ["Charges from +1 to −1 were calculated, in a supercell of 78 atoms whose images lie 9.7 Å apart. There, at one mean-value k-point, away from Γ, VASP relaxed 20 defect structures with PBEsol, and then, with r²SCAN, the best at each charge that the defect held. A relaxation stops, often at its first step in the second functional, once it is predicted to gain under 4 meV more in the first or 8 meV in the second (16 after its first step), and that gain is counted. One that runs out of steps may have up to 50 meV left. The size correction (after Kumagai and Oba) uses a static permittivity of over 200. Of the structures in PBEsol, 12 began from random places, at a charge of +1. Where PBEsol left other forms near the best there, the lowest few were relaxed in r²SCAN too. That stage, with its finds carried to nearby charges, lowered the first supercell's own state by 0.09 eV at +1.", "Only its likeliest places and some random ones were calculated, so a lower one may have been missed.", "A guest that takes a host atom's site, and leaves that atom between the others, can count as this defect too, but the search often misses such forms. The values aren't compared with those of the two as separate defects, which may cost less.", "Only the nearest neighbours are listed, so longer bonds may be left out.", "Every value leaves out spin–orbit coupling, which in r²SCAN hardly changes the host's gap.", "The host was relaxed with its symmetry kept. On a coarser k-mesh that both codes took, VASP's gap with the supercell's PAW files differs from our DFT code's in HSE06 by −0.077 eV (−2.3%), and in DD-RSH-CAM by −0.083 eV (−2.1%). The conduction-band bottom is set by our DFT code's gap, so depths below it from VASP's cells would change by as much against VASP's own.", "DD-RSH-CAM's share of exact exchange comes from the electronic permittivity in r²SCAN, and wasn't made self-consistent. Fitted to the screening in the random-phase approximation on r²SCAN's bands, its inverse range is 1.44 Å⁻¹.", "The search can still miss a lower structure. In 91 settled defects of a random sample, twelve further random starting structures at each charge that they held lowered the least energy at some Fermi level by over 0.1 eV in 11, in r²SCAN's first supercell. The median of those falls was 0.4 eV (17% of the gap), and the largest 1.9 eV. Counting unstable charges too, 27 of 424 states fell by over 0.1 eV. This record's values include no such further random structures.", "At a charge of +1, the stage with random starts replaced the search's earlier state, for a gain of under 0.5 eV. That earlier state didn't go on to any larger supercell or hybrid, where it could be the lower. ", "To scale any error here, 0.1 eV is 3% of this crystal's gap in HSE06. The tests and other runs of ours that the methods' notes cite mostly used earlier builds of the programs."], "on r²SCAN": ["Aligned by the mean electrostatic potential, HSE06's valence-band top lies 0.63 eV below r²SCAN's, and its conduction-band bottom 0.56 eV above r²SCAN's, whose gap is 2.19 eV with the supercell's settings. Unless it is said below, a deep level stays put while those edges move, so its depth changes by that edge's shift.", "With r²SCAN, VASP also relaxed the states that are stable or nearly so in a larger supercell, of 192 atoms whose images lie 13.0 Å apart, and corrected them likewise. That changed their energies by 0.00 eV at +1 and +0.02 eV at 0 with the electron trapped. The results include those changes, while the structures are the first cell's. Any other charge takes the change of the nearest one that was repeated without a trapped carrier. Counting from the valence-band top, the first cell alone gave (+1/0) at 3.22 eV.", "At the level (+1/0) the electron is localised on and around one Ti (one with 6 O neighbours). Its energy is taken from the orbital that it fills, in the distorted cell with that orbital empty, since r²SCAN would spread it out, and moves with the conduction-band bottom from r²SCAN to HSE06. It isn't known whether the defect can turn negative, since no starting structure put a second electron into the first one's distortion.", "At a charge of +1, it has 6 O at 1.98 to 2.19 Å. At a charge of 0 the defect has the localised electron. 53% of its orbital is on one Ti, with 23% on another Ti nearby. The first Ti's 6 bonds to O, of 1.93 to 1.99 Å, lengthen by between 0.01 and 0.10 Å. Farther out, one Na at 5.00 Å moves most, by 0.12 Å.", "From its element at 0 K, whatever else that would form, it costs 1.44 eV less.", "These further numbers aren't settled. The distortion that traps the electron costs 0.67 eV, so that its light would peak at 2.58 eV.", "O₂ is taken as no richer than at 1000 K and 1 bar, and all else is at 0 K. With the Fermi level less than 0.51 eV above the valence-band top its energy is below zero, so it would form until it had pushed the Fermi level back.", "In such a compound of Ti, HSE06's gap may be too wide as well as too narrow, and the levels' depths err with it. The edges' error also passes into the formation energies of charged states, and of those with a shallow or localised carrier.", "The chemical potentials rest on energies at 0 K in r²SCAN, by our DFT code, of the elements, the host and any competing phases, each relaxed within its symmetry and searched for lower magnetic states in small cells. Those phases were picked from lists of known and predicted crystals by earlier calculations and learned potentials' estimates, so one may have been missed. Unmeasured cells that seem to be only the host with a little of the guest weren't counted.", "The potentials depend on a compound of which our lists have no measured structure. If it isn't really so stable, the defect would usually cost less.", "By these energies, which may misrank them, this crystal lies at least 14 meV per atom above another form of its formula. Competing phases that are at least four fifths that formula were raised by as much for that part of their atoms, or that difference would count many times over."], "on HSE06": ["Our DFT code then relaxed the perfect cell and two of the defect's structures in HSE06, on the same lattice. The perfect cell's atoms moved by up to 0.01 Å, which gained 0.06 eV, and the defect's structures were given the same moves beforehand. The valence-band top and the gap of 3.42 eV are HSE06's by our DFT code for the crystal's own cell, whose atoms were relaxed likewise, but on a k-mesh and with its symmetry kept. That widened the gap by 0.04 eV.", "At each structure's end our DFT code searched for a lower electronic state, with the net spin free. The atoms were held in that search, so it can miss a state that is lower only once they have moved. For the states that count it found none more than 0.03 eV lower.", "With r²SCAN, VASP also relaxed the states that are stable or nearly so in a larger supercell, of 192 atoms whose images lie 13.0 Å apart, and corrected them likewise. That changed their energies by 0.00 eV at +1 and +0.02 eV at 0. HSE06 wasn't run in that cell, and its energies at those charges are given the same changes. Any other charge takes the change of the nearest one that was repeated without a trapped carrier. Where its own electron is spread and not trapped, that state takes the change of the one without it.", "As the Fermi level rises through the gap, the defect's charge goes from +1 to 0. (+1/0) lies 3.24 eV above the valence-band top and 0.18 eV below the conduction-band bottom. No negative state was found to be stable in the gap (but no starting structure put a second electron into the first one's distortion).", "Counting from the valence-band top, the study from r²SCAN's energies, in HSE06's gap of 3.38 eV on r²SCAN's structure, has (+1/0) at 3.25 eV. That study's energy at a charge of 0 isn't plain r²SCAN's, whose self-interaction tends to spread a carrier. The trapped electron's energy is taken from its orbital, as calculated in the same structure without that carrier.", "At a charge of +1, it has 6 O at 1.98 to 2.20 Å. At a charge of 0, with one unpaired electron and 72% of the atoms' spin on one Ti, it has 6 O at 1.98 to 2.21 Å.", "The defect's own relaxation in HSE06 gained 0.11 eV at +1 and 0.14 eV at 0.", "At a charge of 0 the defect can capture a hole from the valence-band top, which frees 3.24 eV. The atoms then move, by 1.8 amu^½ Å in mass-weighted distance, and give 0.84 eV to phonons, so the emission peaks at 2.40 eV. Of that relaxation, 0.19 eV is the correction for the cell's size, mostly for the ions' polarisation beyond it. The motion and its forces are only those within the cell. By the forces that set off that motion, the phonons' mean energy is 82 meV, and so the Huang–Rhys factor is 10. That makes the band 0.62 eV wide at half its height in the cold, and 0.64 eV at 300 K. The two states' parabolas cross 1.7 eV up, which is the classical barrier to capture without light. Any error in HSE06's gap passes into these energies. Stiff modes rule the phonons' mean energy, so the Huang–Rhys factor is a lower bound. This hybrid's light, as it's calculated here, wasn't checked against measurement.", "In such a compound of Ti, HSE06's gap may be too wide as well as too narrow, and the levels' depths err with it."], "on DD-RSH-CAM": ["Our DFT code then relaxed the perfect cell and two of the defect's structures in DD-RSH-CAM, on the same lattice. The perfect cell's atoms moved by up to 0.02 Å, which gained 0.12 eV, and the defect's structures were given the same moves beforehand. The valence-band top and the gap of 4.12 eV are DD-RSH-CAM's by our DFT code for the crystal's own cell, whose atoms were relaxed likewise, but on a k-mesh and with its symmetry kept. That widened the gap by 0.07 eV. DD-RSH-CAM's share of exact exchange falls from 100% at short range to 14% at long range, which is the inverse of the crystal's electronic permittivity, and is half way between at 0.3 Å. Where a band edge is made of d levels whose shell isn't full, DD-RSH-CAM's gap can be far too wide: by 1 to 3 eV in the monoxides from MnO to NiO (Liu et al., 2020, J. Phys.: Condens. Matter 32, 015502). In our tests it is 0.7 eV too wide in TiO₂, whose shell is empty, and in LiCoO₂, whose cobalt has no moment, it is 6.5 eV where HSE06 gives 4.2.", "At each structure's end our DFT code searched for a lower electronic state, with the net spin free. The atoms were held in that search, so it can miss a state that is lower only once they have moved. For the states that count it found none more than 0.03 eV lower.", "With r²SCAN, VASP also relaxed the states that are stable or nearly so in a larger supercell, of 192 atoms whose images lie 13.0 Å apart, and corrected them likewise. That changed their energies by 0.00 eV at +1 and +0.02 eV at 0. DD-RSH-CAM wasn't run in that cell, and its energies at those charges are given the same changes. Any other charge takes the change of the nearest one that was repeated without a trapped carrier. Where its own electron is spread and not trapped, that state takes the change of the one without it.", "As the Fermi level rises through the gap, the defect's charge goes from +1 to 0. (+1/0) lies 3.46 eV above the valence-band top and 0.66 eV below the conduction-band bottom. No negative state was found to be stable in the gap (but no starting structure put a second electron into the first one's distortion).", "Counting from the valence-band top, the study from r²SCAN's energies, in HSE06's gap of 3.4 eV, has (+1/0) at 3.25 eV. That puts (+1/0) 0.13 eV below HSE06's conduction-band bottom. That study's energy at a charge of 0 isn't plain r²SCAN's, whose self-interaction tends to spread a carrier. The trapped electron's energy is taken from its orbital, as calculated in the same structure without that carrier.", "At a charge of +1, it has 6 O at 1.96 to 2.20 Å. At a charge of 0, with one unpaired electron and 81% of the atoms' spin on one Ti, it has 6 O at 1.96 to 2.21 Å.", "The defect's own relaxation in DD-RSH-CAM gained 0.15 eV at +1 and 0.27 eV at 0.", "At a charge of 0 the defect can capture a hole from the valence-band top, which frees 3.46 eV. The atoms then move, by 1.6 amu^½ Å in mass-weighted distance, and give 1.03 eV to phonons, so the emission peaks at 2.43 eV. Of that relaxation, 0.19 eV is the correction for the cell's size, mostly for the ions' polarisation beyond it. The motion and its forces are only those within the cell. By the forces that set off that motion, the phonons' mean energy is 82 meV, and so the Huang–Rhys factor is 13. That makes the band 0.68 eV wide at half its height in the cold, and 0.71 eV at 300 K. The two states' parabolas cross 1.4 eV up, which is the classical barrier to capture without light. Any error in DD-RSH-CAM's gap passes into these energies. Stiff modes rule the phonons' mean energy, so the Huang–Rhys factor is a lower bound. This hybrid's light, as it's calculated here, wasn't checked against measurement."]}, "run_times": ["HSE06 single point, with a search for lower states, in our DFT code, 2 runs (78 to 79 atoms): 12 to 19 s each on one H200.", "HSE06 relaxation, with a search for lower states, in our DFT code, 3 runs (78 to 79 atoms): 11 to 33 s each on one H200.", "HSE06 band edges of the host in our DFT code (6 atoms): 11 s on 16 vCPUs (AMD EPYC).", "HSE06 relaxation of the host's own cell in our DFT code (6 atoms): 34 s on 8 vCPUs (Intel Xeon).", "HSE06 band edges of the host in our DFT code (6 atoms): 11 s on 8 vCPUs (AMD EPYC).", "DD-RSH-CAM single point, with a search for lower states, in our DFT code, 2 runs (78 to 79 atoms): 12 to 23 s each on one H200.", "DD-RSH-CAM relaxation, with a search for lower states, in our DFT code, 3 runs (78 to 79 atoms): 13 to 51 s each on one H200.", "DD-RSH-CAM band edges of the host in our DFT code (6 atoms): 13 s on 16 vCPUs (AMD EPYC).", "DD-RSH-CAM relaxation of the host's own cell in our DFT code (6 atoms): 21 s on 8 vCPUs (AMD EPYC).", "DD-RSH-CAM band edges of the host in our DFT code (6 atoms): 43 s on 8 vCPUs (Intel Xeon).", "HSE06 single point of a reference in our DFT code (1 atoms): 18 s on 8 vCPUs (AMD EPYC).", "r²SCAN single point, with a search for lower states, in our DFT code, 3 runs (78 to 79 atoms): 37 to 80 s each on 8 vCPUs (AMD EPYC, Intel Xeon).", "r²SCAN single point of a reference in our DFT code (1 atoms): 4 s on 8 vCPUs (AMD EPYC)."]}